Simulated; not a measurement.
{"material": "amorphous Al₄₈Hf₂₆Ba₁₆Si₁₀ oxide", "family": "amorphous high-κ oxides", "design": {"base": "Al", "second": "Hf", "second_percent": 26, "third": "Si", "third_percent": 10, "fourth": "Ba", "fourth_percent": 16, "nitrogen": 0}, "nominal_atomic_percent": {"Al": 18.46, "Ba": 6.15, "Hf": 10.0, "O": 61.54, "Si": 3.85}, "method": "One cell of this glass, which learned potentials quenched from the melt and DFT then relaxed. One cell's values scatter about the glass's. Springs kept the hot anions from pairing. So fast a quench leaves more disorder than a real glass has, and the composition may really crystallise or unmix. VASP then calculated the cells in r²SCAN+rVV10 at one k-point, without spin. A cell counts as relaxed if no force is over 0.15 eV/Å. A learned potential proposes how the ions follow a strain or a field, and directions in which it slides are pinned. That can leave one cell's modulus a fifth too high. The moduli are Voigt's averages, an upper bound. Neighbours are counted within 1.32 times the cation's usual distance to its three nearest anions, and their means are over the cations. The mean bond length averages each kind of bond's median. The formation energy is from the elements' crystals and molecules, whose runs had their own cutoff and k-meshes, with no correction. The electrons' responses are plain r²SCAN's. The spectrum is of independent electrons on a finer mesh, with the empty bands raised by HSE06's shift. Tauc's line is fitted where α is 30,000 to 200,000 per cm, and no gap is given where it ends well below the cells' lowest transitions. The index is at 633 nm, from ε∞ in a finite field, with that spectrum's dispersion.", "check_against_measurements": {"summary": "Against measurements on dense films and bulk glasses of oxides and oxynitrides, this method's mean error, and its root-mean-square error in a change, were: density 1% low and 5% (45 cases); Young's modulus 18% low and 21% (29 cases); index 1% high and 3% (34 cases); dielectric constant κ 3% low and 37% (76 cases); Tauc gap 13% low and 23% (31 cases, and 1 with no value). Over amorphous materials of all sorts, they were 1% high and 2% for 50 bond lengths, and 1% high and 13% for 53 coordination numbers. No formation energy or thermal conductivity was compared.", "properties": {"density": {"bar": "met", "least_change_taken_as_resolved": "12%"}, "Young's modulus": {"bar": "missed, with an error in a change of 21% (23% among films), against a bar of 11% and 64% for predicting no change", "least_change_taken_as_resolved": "26%"}, "refractive index": {"bar": "missed, with an error in a change of 4.1% among films, against a bar of 3.5% and 19% for predicting no change", "least_change_taken_as_resolved": "7%"}, "dielectric constant κ": {"bar": "missed, with an error in a change of 37% (45% among films), against a bar of 15% and 90% for predicting no change", "least_change_taken_as_resolved": "57%"}, "Tauc gap": {"bar": "missed, with an error in a change of 23%, against a bar of 9% and 39% for predicting no change", "least_change_taken_as_resolved": "26%"}, "mean bond length": {"bar": "missed, with an error in a change of 2.7% among films, against a bar of 2% and 22% for predicting no change", "least_change_taken_as_resolved": "4%"}, "mean coordination number": {"bar": "missed, with an error in a change of 13% (15% among films), against a bar of 10% and 69% for predicting no change", "least_change_taken_as_resolved": "17%"}}}, "atoms_in_the_cell": {"Al": 18, "Ba": 6, "Hf": 10, "O": 61, "Si": 4}, "density_g_per_cm3": 5.212, "youngs_modulus_gpa": 112.34, "mean_coordination": 5.474, "mean_bond_length_angstrom": 2.156, "formation_energy_ev_per_atom": -3.362, "static_dielectric_constant": 10.292, "refractive_index": 1.774, "tauc_gap_ev": 5.905, "bulk_modulus_gpa": 91.196, "shear_modulus_gpa": 43.385, "electronic_dielectric_constant": 3.082, "hse06_gap_between_levels_at_gamma_ev": 5.514, "failures": [], "structure_from_the_learned_potential": {"cubic_cell_side_angstrom": 11.041, "positions_angstrom": {"Al": [[5.845, 2.577, 7.319], [8.599, 10.559, 3.091], [2.577, 5.927, 7.357], [1.884, 3.744, 5.966], [8.87, 9.838, 8.725], [10.349, 1.52, 9.335], [10.983, 4.632, 3.707], [7.599, 9.119, 5.713], [5.985, 4.669, 3.112], [3.62, 1.054, 5.593], [1.502, 3.244, 8.973], [0.247, 7.54, 3.684], [2.887, 6.148, 4.197], [0.12, 0.258, 1.005], [3.487, 8.067, 8.622], [6.326, 0.349, 0.991], [0.917, 9.796, 9.321], [2.687, 9.293, 3.94]], "Ba": [[8.607, 3.726, 0.95], [4.948, 4.778, 9.915], [5.582, 8.374, 2.468], [2.399, 7.78, 0.811], [4.086, 0.334, 9.374], [10.86, 1.074, 5.89]], "Hf": [[0.404, 6.255, 9.37], [10.46, 7.726, 6.864], [9.737, 8.559, 0.717], [6.337, 8.384, 10.035], [3.479, 1.009, 2.375], [6.722, 1.105, 4.497], [1.337, 3.122, 0.794], [5.947, 6.094, 6.697], [7.875, 4.067, 5.154], [8.462, 7.129, 3.471]], "O": [[5.456, 4.261, 7.404], [0.021, 3.863, 2.12], [0.311, 3.77, 5.173], [2.585, 9.182, 9.767], [7.487, 10.911, 8.912], [6.163, 5.018, 4.92], [6.918, 0.022, 2.619], [0.568, 4.323, 10.098], [2.422, 6.578, 9.202], [5.957, 9.885, 0.23], [2.738, 4.933, 0.773], [0.814, 6.306, 7.182], [4.251, 6.582, 7.604], [7.03, 5.989, 2.632], [2.751, 10.439, 5.394], [9.803, 10.493, 1.823], [0.395, 9.85, 0.05], [4.076, 5.316, 3.165], [1.735, 10.737, 7.876], [0.467, 9.312, 6.045], [1.199, 6.025, 3.616], [10.321, 10.835, 8.941], [6.904, 6.8, 8.433], [4.645, 1.383, 6.915], [7.182, 2.369, 6.103], [4.584, 1.233, 4.098], [9.213, 4.995, 3.932], [3.501, 10.076, 2.621], [6.55, 10.487, 5.504], [4.743, 1.12, 0.964], [8.03, 8.307, 1.753], [8.749, 9.062, 7.107], [7.859, 4.845, 9.845], [2.276, 4.137, 7.709], [8.485, 9.151, 4.148], [0.368, 2.227, 8.174], [3.474, 7.763, 4.159], [2.489, 2.501, 10.21], [2.844, 5.245, 5.654], [0.113, 8.38, 8.662], [10.98, 7.108, 0.004], [7.953, 5.058, 6.965], [7.439, 1.364, 0.121], [5.291, 4.054, 1.517], [8.75, 0.878, 4.224], [5.199, 7.199, 0.005], [6.989, 3.153, 3.494], [1.137, 8.932, 3.291], [6.146, 2.153, 9.007], [1.513, 1.06, 1.72], [10.16, 7.287, 2.378], [9.588, 6.364, 8.393], [2.706, 8.373, 7.052], [10.096, 7.231, 4.948], [2.889, 3.039, 2.33], [5.041, 8.93, 8.71], [8.786, 2.189, 9.105], [8.541, 8.726, 10.094], [10.793, 1.724, 0.024], [2.284, 2.117, 5.532], [6.975, 7.481, 5.413]], "Si": [[3.74, 4.348, 1.877], [7.474, 1.376, 9.522], [1.912, 9.685, 6.672], [8.13, 5.672, 8.528]]}}, "structure_relaxed_by_dft": {"cubic_cell_side_angstrom": 11.004, "positions_angstrom": {"Al": [[5.83, 2.54, 7.276], [8.493, 10.332, 3.011], [2.553, 5.902, 7.321], [1.832, 3.706, 5.954], [8.899, 9.752, 8.767], [10.317, 1.536, 9.292], [10.922, 4.612, 3.696], [7.565, 9.118, 5.78], [6.005, 4.707, 3.1], [3.584, 1.05, 5.558], [1.502, 3.24, 8.941], [0.243, 7.482, 3.634], [2.875, 6.115, 4.166], [0.128, 0.298, 1.004], [3.476, 8.035, 8.564], [6.286, 0.334, 0.974], [0.916, 9.767, 9.293], [2.658, 9.27, 3.894]], "Ba": [[8.545, 3.676, 0.999], [4.914, 4.744, 9.854], [5.534, 8.323, 2.382], [2.433, 7.768, 0.804], [4.047, 0.347, 9.33], [10.735, 1.041, 5.822]], "Hf": [[0.405, 6.253, 9.362], [10.404, 7.689, 6.845], [9.757, 8.586, 0.785], [6.319, 8.372, 9.92], [3.478, 1.02, 2.358], [6.714, 1.074, 4.444], [1.349, 3.142, 0.797], [5.935, 6.069, 6.662], [7.877, 4.017, 5.15], [8.416, 7.156, 3.585]], "O": [[5.467, 4.231, 7.356], [0.006, 3.829, 2.121], [0.248, 3.755, 5.176], [2.58, 9.146, 9.715], [7.489, 10.812, 8.896], [6.188, 5.021, 4.899], [6.81, 10.977, 2.608], [0.58, 4.324, 10.07], [2.427, 6.556, 9.164], [5.923, 9.845, 0.187], [2.754, 4.946, 0.771], [0.791, 6.273, 7.188], [4.232, 6.556, 7.546], [7.004, 6.08, 2.621], [2.724, 10.395, 5.351], [9.798, 10.504, 1.822], [0.418, 9.832, 0.069], [4.105, 5.313, 3.158], [1.72, 10.702, 7.844], [0.432, 9.281, 6.016], [1.197, 5.975, 3.556], [10.307, 10.807, 8.945], [6.885, 6.764, 8.411], [4.586, 1.391, 6.893], [7.172, 2.325, 6.079], [4.564, 1.23, 4.079], [9.16, 4.984, 3.912], [3.478, 10.044, 2.573], [6.507, 10.463, 5.529], [4.729, 1.143, 0.933], [8.064, 8.612, 2.006], [8.698, 8.973, 7.173], [7.812, 4.792, 9.823], [2.289, 4.113, 7.678], [8.591, 9.147, 4.335], [0.364, 2.241, 8.126], [3.442, 7.737, 4.112], [2.497, 2.505, 10.177], [2.794, 5.209, 5.616], [0.075, 8.369, 8.645], [0.004, 7.138, 0.04], [7.952, 5.034, 6.942], [7.431, 1.327, 0.114], [5.323, 4.08, 1.492], [8.681, 0.812, 4.108], [5.198, 7.179, 10.949], [6.972, 3.159, 3.476], [1.113, 8.886, 3.229], [6.121, 2.099, 8.961], [1.522, 1.094, 1.705], [10.064, 7.241, 2.372], [9.555, 6.336, 8.413], [2.663, 8.328, 7.01], [10.116, 7.131, 4.938], [2.916, 3.05, 2.322], [5.019, 8.918, 8.602], [8.746, 2.16, 9.018], [8.522, 8.671, 10.157], [10.766, 1.75, 0.009], [2.228, 2.088, 5.481], [6.983, 7.468, 5.406]], "Si": [[3.77, 4.352, 1.862], [7.454, 1.333, 9.476], [1.885, 9.655, 6.634], [8.107, 5.625, 8.51]]}}, "run_times": ["melt and quench on the learned potential PET-MAD-S 1.6 (with VASP's single points, to correct its pressure), 6 runs (99 to 103 atoms): 5,740 to 7,279 s each on 4 vCPUs (AMD EPYC).", "r²SCAN+rVV10 relaxation in VASP, 6 runs (99 to 103 atoms): 324 to 1,010 s each on 16 vCPUs (AMD EPYC, Intel Xeon).", "r²SCAN response to a field in VASP, 4 runs (99 to 103 atoms): 653 to 1,092 s each on 16 vCPUs (AMD EPYC, Intel Xeon).", "r²SCAN+rVV10 force constants in VASP, 4 runs (99 to 103 atoms): 361 to 1,007 s each on 16 vCPUs (AMD EPYC, Intel Xeon).", "r²SCAN+rVV10 elastic constants in VASP, 5 runs (99 to 103 atoms): 881 to 1,085 s each on 16 vCPUs (AMD EPYC, Intel Xeon).", "HSE06 levels in VASP, 4 runs (99 to 103 atoms): 228 to 285 s each on 16 vCPUs (AMD EPYC, Intel Xeon).", "r²SCAN optical spectrum in VASP, 4 runs (99 to 103 atoms): 402 to 771 s each on 16 vCPUs (AMD EPYC, Intel Xeon).", "r²SCAN+rVV10 elastic constants in VASP, with no result: 1,100 s on 16 vCPUs (AMD EPYC)."]}